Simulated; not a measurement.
{"material": "amorphous Zr₆₂Nb₂₂P₁₀Si₆", "nominal_atomic_percent": {"Nb": 22.0, "P": 10.0, "Si": 6.0, "Zr": 62.0}, "how_its_cells_were_made": "The learned potential PET-MAD-S 1.6 cooled 6 melts of about 100 atoms (starting temperature 2400 to 2800 K) at 26 to 31 K/ps, with its pressure corrected to DFT's, to 45% of their starting temperature, and then to 300 K in a few ps. VASP, in r²SCAN at one k-point, without spin, then relaxed each glass's atoms and volume at 0 K. So fast a quench leaves more disorder than a real glass has, and the composition may really crystallise or unmix.", "cell": "Number 4 of 6. One cell's values scatter about the glass's.", "atoms_in_the_cell": {"Nb": 22, "P": 10, "Si": 6, "Zr": 62}, "structure": {"method": "A learned potential's quench, relaxed in r²SCAN by VASP.", "cubic_cell_side_angstrom": 12.709, "positions_angstrom": {"Nb": [[7.53, 4.23, 0.07], [6.71, 11.19, 9.77], [12.35, 9.67, 4.9], [3.65, 8.06, 1.77], [0.85, 7.57, 1.67], [11.0, 4.15, 6.64], [0.19, 7.35, 11.65], [6.16, 2.67, 7.34], [11.62, 6.9, 6.24], [1.99, 12.51, 8.03], [12.16, 12.1, 3.38], [11.87, 12.21, 12.15], [10.41, 3.77, 9.13], [7.62, 0.86, 9.34], [3.8, 6.99, 7.21], [2.39, 5.98, 12.64], [11.24, 1.43, 10.3], [11.15, 7.5, 3.37], [4.34, 4.42, 8.11], [12.64, 11.82, 9.4], [0.14, 2.14, 8.43], [6.09, 8.65, 1.59]], "P": [[3.03, 2.01, 4.43], [5.44, 3.73, 1.44], [0.69, 10.52, 7.16], [3.85, 11.89, 2.94], [7.88, 6.26, 11.14], [7.42, 10.51, 5.14], [8.64, 9.19, 8.93], [7.38, 0.72, 6.65], [8.49, 4.14, 7.33], [2.49, 3.22, 9.37]], "Si": [[3.89, 0.71, 12.17], [1.9, 2.99, 0.5], [1.18, 7.52, 7.36], [12.01, 9.78, 10.94], [4.58, 9.1, 9.03], [11.05, 6.97, 0.75]], "Zr": [[1.54, 10.15, 12.41], [3.16, 4.91, 2.23], [3.25, 1.98, 6.98], [0.92, 2.2, 2.91], [9.23, 5.73, 4.96], [4.86, 9.98, 4.32], [6.55, 5.73, 6.5], [9.49, 8.79, 6.09], [7.47, 8.09, 4.04], [1.84, 9.99, 2.89], [11.61, 12.13, 6.28], [7.33, 3.8, 9.81], [4.7, 1.47, 9.64], [5.68, 6.48, 9.51], [9.66, 11.33, 10.48], [0.54, 4.11, 10.95], [5.23, 3.55, 4.44], [6.78, 8.75, 11.05], [9.91, 8.15, 11.13], [3.65, 11.37, 10.32], [0.47, 2.1, 5.75], [4.71, 7.03, 4.36], [9.17, 2.0, 12.0], [4.11, 1.58, 1.98], [4.11, 3.6, 11.67], [8.99, 12.68, 4.68], [11.45, 9.74, 1.05], [5.45, 6.18, 0.05], [6.94, 5.37, 2.81], [1.54, 1.12, 10.95], [0.05, 4.94, 1.31], [8.25, 10.49, 0.38], [9.91, 0.03, 1.68], [1.63, 9.26, 9.39], [6.6, 0.57, 12.17], [3.76, 8.48, 11.6], [11.91, 2.19, 0.49], [11.31, 9.25, 8.3], [2.58, 6.1, 9.81], [9.77, 4.38, 1.92], [2.08, 12.21, 4.97], [8.69, 11.35, 7.46], [1.24, 4.74, 7.38], [1.62, 12.64, 1.19], [10.77, 2.15, 4.04], [8.01, 2.86, 5.03], [7.43, 2.08, 2.2], [5.18, 12.01, 7.51], [3.06, 9.67, 6.63], [6.48, 8.87, 7.17], [2.78, 4.61, 5.15], [6.73, 11.69, 2.65], [9.57, 10.13, 3.31], [8.97, 6.51, 8.52], [1.66, 7.38, 4.6], [12.06, 6.28, 9.14], [4.59, 10.93, 0.64], [5.39, 0.57, 4.78], [9.85, 1.55, 7.41], [8.45, 7.31, 0.98], [10.26, 5.07, 11.6], [12.4, 4.9, 4.29]]}}, "density": {"method": "The volume that VASP's r²SCAN gave after the learned potential's quench.", "known_error": "Against 31 measured amorphous metals it was 3% high on average, and its root-mean-square error in a change was 9%.", "g_per_cm3": 6.61}, "resistivity": {"method": "Calculated by the Kubo–Greenwood formula, in r²SCAN without spin, by our plane-wave PAW DFT code, at 500 eV on a shifted 3×3×3 mesh. The formula's delta function is broadened to a half-width of 0.1 eV at 1/e of its height. The conductivity is averaged over the axes. The structure is VASP's relaxed one, with no thermal motion, so the temperature enters only by the Fermi function. Spin–orbit coupling, localisation beyond the cell, and a real sample's impurities, voids and surfaces are left out.", "known_error": "It narrowly missed our bar on 93 measured amorphous metals with under 40% of Mn, Fe and Co. It was about 10% low on average, and the root-mean-square error of the logarithm was 26% (32% among films), against 53% for one constant. By a split made afterwards, the 71 that are based on transition metals give 21% against 28%, with 83% of clearly different pairs in the right order, where our bar is 85%. All ten that measure over 300 µΩ cm came out at 0.4 to 0.7 of that. Only one of the 93 held nitrogen, and none was a boride or phosphide of an early transition metal.", "cautions": ["Some of these results are doubtful; see the notes after them."], "at_300_k_microohm_cm": 175.0, "at_other_broadenings_microohm_cm": {"0.05 eV": 187.0, "0.2 eV": 167.0, "0.4 eV": 158.0}, "notes_on_the_results": {"cautions": ["In this cell, the program found no broadening at which the conductivity is level at 300 K.", "Among the checked alloys that were calculated at 100 to 200 µΩ cm, one constant did as well as this method (22%), so a small difference from another such alloy may not be real."]}}, "density_of_states": {"method": "Our sums over the same levels, in r²SCAN without spin, by our plane-wave PAW DFT code, each broadened by exp(−x²/s²) with s = 0.15 eV, and counting both spins.", "known_error": "It wasn't checked against measurements. A measured Sommerfeld coefficient is larger than the bare one, by the electrons' coupling to vibrations and spins.", "at_the_fermi_level_per_ev_and_atom": 0.88}, "run_times": ["r²SCAN ground state and Kubo–Greenwood sums in our DFT code (100 atoms): 313 s on 16 vCPUs (AMD EPYC)."]}